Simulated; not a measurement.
{"formula": "SrCuP", "space_group": "P6_3/mmc", "property": "effective masses", "method": {"name": "HSE06 with spin–orbit coupling and without phonons, as the bare bands' conductivity masses, averaged over each edge's carriers at 300 K", "program": "dft"}, "caution": "Some of these results are doubtful; see the notes after them.", "structure": {"cell": {"a": 4.104, "c": 8.514}, "sites": [["Sr", "2a", 0, 0, 0], ["Cu", "2c", "1/3", "2/3", 0.25], ["P", "2d", "1/3", "2/3", 0.75]], "relaxed_in": "r²SCAN", "starting_structure": "a calculated one from the Materials Project"}, "values": {"electron_mass_mₑ": 0.6, "electron_mass_in_the_lightest_direction_mₑ": 0.45, "electron_mass_in_the_heaviest_direction_mₑ": 1.8, "electron_density_of_states_mass_mₑ": 1.5, "effective_density_of_conduction_states_at_300_K_per_cm3": 4.8e+19, "hole_mass_mₑ": 0.26, "hole_mass_in_the_lightest_direction_mₑ": 0.19, "hole_mass_in_the_heaviest_direction_mₑ": 0.94, "hole_density_of_states_mass_mₑ": 0.37, "effective_density_of_valence_states_at_300_K_per_cm3": 5.7e+18}, "ground_state": {"method": "r²SCAN", "program": "dft", "energy_above_hull_meV_per_atom": 0, "magnetic_order": "none"}, "notes_on_the_results": {"notes": ["Electrons at 300 K, from the DFT code's levels in HSE06, with spin–orbit coupling. The sums are on a k-mesh of 12,960 points, which is filled where there are carriers. HSE06's levels were found at 88 distinct points, and give a gap of 0.35 eV. The electrons lie in three valleys at M.", "Over all their valleys, the conductivity mass is 0.45 mₑ in the ab plane and 1.83 along c, with a harmonic mean of 0.60. The density-of-states mass is 1.54 mₑ, and so the complexity factor is 4.1, which is that mass over the conductivity mass's harmonic mean in all three directions, both unrounded, to the power 3/2. Among the calculated states within 0.1 eV of the edge, the next band lies at least 0.41 eV higher at the same wavevector.", "Holes at 300 K, from the DFT code's levels in HSE06, with spin–orbit coupling. The sums are on a k-mesh of 37,632 points, which is filled where there are carriers. HSE06's levels were found at 59 distinct points, and give a gap of 0.35 eV. The holes lie in one valley at Γ.", "Over all their valleys, the conductivity mass is 0.19 mₑ in the ab plane and 0.94 along c, with a harmonic mean of 0.26. The density-of-states mass is 0.37 mₑ, and so the complexity factor is 1.7, which is that mass over the conductivity mass's harmonic mean in all three directions, both unrounded, to the power 3/2. Among the calculated states within 0.1 eV of the edge, the next band lies at least 0.02 eV lower at the same wavevector.", "The remaining notes are on the crystal's structure and ground state.", "The ground state's bands, in r²SCAN, touch or overlap only slightly, and that functional can close a real gap."], "on_the_method": {"known_error": "We have no test on so narrow a gap, and in our tests on 15 crystals without moments and with gaps over 1 eV, HSE06's electron masses were typically 10% from the measured ones, while holes' are less sure."}}, "run_times": {"this_property": ["HSE06 single point with band energies (6 atoms, 196 k-points, bands at 1 k-point): 18 s on 16 vCPUs (AMD EPYC).", "r²SCAN single point with band energies, 2 runs (6 atoms, 75 k-points, bands at 38 k-points): 7 s each on 4 vCPUs (Intel Xeon).", "HSE06+SOC single point with band energies, 17 runs (6 atoms, 75 k-points): from 70 s (bands at 5 k-points) to 8.1 min (bands at 22 k-points) on 16 vCPUs, summing to 50 min.", "Together these used 13 vCPU-hours."]}}